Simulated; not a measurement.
{"formula": "La5AlTe4", "space_group": "I4/m", "property": "band gap", "method": {"name": "HSE06, without phonons or spin–orbit coupling, but for the values that name the coupling", "program": "dft", "known_error": "In our tests HSE06 closed several narrow gaps, of up to 0.3 eV, and an optical one of 0.75 eV. A zero can also be false where the real crystal has a lower symmetry."}, "notes": ["The calculation keeps the crystal's symmetry, so it could miss a gap that needs orbitals or charges to order, or atoms to pair."], "values": {"band_gap_eV": 0.0, "band_gap_with_spin_orbit_eV": 0.0}, "structure": {"cell": {"a": 10.232, "c": 6.456}, "sites": [["La", "2a", 0, 0, 0], ["La", "8h", 0.2097, 0.4025, 0], ["Al", "2b", 0, 0, 0.5], ["Te", "8h", 0.0966, 0.6974, 0]], "relaxed_in": "r²SCAN+rVV10", "starting_structure": "a calculated one from the Alexandria database"}, "ground_state": {"method": "r²SCAN+rVV10", "program": "dft", "energy_above_hull_meV_per_atom": 16, "band_gap_eV": 0.0, "band_gap_with_spin_orbit_eV": 0.0, "magnetic_order": "none"}, "notes_on_the_results": {"notes": ["When HSE06 is made self-consistent with spin–orbit coupling, there is still no gap."]}, "run_times": {"this_property": ["HSE06 single point with band energies (10 atoms, 45 k-points, bands at 7 k-points): 25 s on 16 vCPUs (AMD EPYC).", "r²SCAN+SOC single point with band energies (10 atoms, 96 k-points, with a search for the band edges over many further k-points): 32 s on 16 vCPUs (AMD EPYC).", "HSE06+SOC single point with band energies (10 atoms, 45 k-points, bands at 4 k-points): 2.0 min on 32 vCPUs (AMD EPYC).", "r²SCAN single point, 2 runs (10 atoms): 10 s (32 k-points) and 22 s (256 k-points) on 4 vCPUs (AMD EPYC).", "r²SCAN single point with band energies (10 atoms, 160 k-points, bands at 107 k-points): 17 s on 16 vCPUs (AMD EPYC).", "Together these used 85 vCPU-minutes."]}}